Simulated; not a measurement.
{"formula": "LaFe2C3", "space_group": "Cmcm", "property": "electric field gradients and quadrupole couplings", "method": {"name": "r²SCAN", "program": "dft", "known_error": "In our tests on 74 crystals, none a known magnet or with a U, 83 quadrupole couplings lay typically 10% from the measured ones, but small ones can be far off, and in four salts with nearly degenerate d orbitals Fe's Mössbauer splittings were mostly 1.6 to 3 times too large."}, "notes": ["The gradients are for atoms at rest. Vzz is the tensor's principal value of largest size. A coupling is the size of eQVzz/h, for the isotope's tabulated quadrupole moment Q (Stone, IAEA, INDC(NDS)-0833, 2021). A site's number counts its element's sites in the structure's order.", "The gradients are those of the magnetic state, whose order, uneven filling of the orbitals or slight distortion can give a site a gradient or an asymmetry that the structure's symmetry forbids. Where it makes a site's atoms differ, the largest is given. An NQR line leaves out the hyperfine field of that order, which would split it.", "The remaining notes are on the crystal's structure and ground state.", "r²SCAN puts the magnetic metals Cr, Fe and Co too low in energy beside many of their compounds, so one that has been made can seem unstable, most of all where that element is among its competing phases.", "r²SCAN can give a metal moments that are too large, or that the real one lacks, and can choose the wrong order."], "caution": "Some of these results are doubtful; see the notes after them.", "structure": {"cell": {"a": 6.511, "b": 9.644, "c": 4.869}, "sites": [["La", "4c", 0, 0.2101, 0.25], ["Fe", "8e", 0.3069, 0, 0], ["C", "4c", 0, 0.575, 0.25], ["C", "8g", 0.1056, 0.9218, 0.25]], "relaxed_in": "r²SCAN", "starting_structure": "a calculated one from the Alexandria database"}, "values": {"sites": {"La": {"Vzz_1e21_V_per_m2": 6.87, "asymmetry": 0.87, "Vzz_axis": "along a", "isotope": "139La", "quadrupole_coupling_size_MHz": 34.2, "highest_NQR_line_MHz": 6.73}, "Fe": {"Vzz_1e21_V_per_m2": 6.09, "asymmetry": 0.13}, "C1": {"Vzz_1e21_V_per_m2": 2.21, "asymmetry": 0.12}, "C2": {"Vzz_1e21_V_per_m2": -2.01, "asymmetry": 0.73}}}, "ground_state": {"method": "r²SCAN", "program": "dft", "energy_above_hull_meV_per_atom": 152, "magnetic_order": "antiferromagnetic"}, "notes_on_the_results": {"notes": ["At Fe, C1 and C2, a coarser mesh of k-points may change the gradient by up to a quarter, or by 0.04 × 10²¹ V/m² where it is small.", "Where the asymmetry is near 1, Vzz's sign and axis say little.", "The remaining notes are on the crystal's structure and ground state.", "In its magnetic order, a distortion strains the crystal by up to 0.4%, which is averaged out in the structure that is given."]}, "run_times": {"this_property": ["r²SCAN single point with electric field gradients, 2 runs (24 atoms, spin-polarised): 2.1 min (320 k-points) and 6.4 min (616 k-points) on 16 vCPUs (Intel Xeon)."]}}